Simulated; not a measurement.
{"formula": "ZnP3", "space_group": "Pmmn", "property": "band gap", "method": {"name": "HSE06, without phonons or spin–orbit coupling", "program": "dft", "known_error": "In our tests HSE06 closed several narrow gaps, of up to 0.3 eV, and an optical one of 0.75 eV. A zero can also be false where the real crystal has a lower symmetry."}, "values": {"band_gap_eV": 0.0}, "structure": {"origin_choice": 2, "cell": {"a": 4.195, "b": 7.269, "c": 4.863}, "sites": [["Zn", "2a", 0.25, 0.25, 0.0842], ["P", "2b", 0.25, 0.75, 0.1544], ["P", "4e", 0.25, 0.0022, 0.4044]], "relaxed_in": "r²SCAN", "starting_structure": "a calculated one from the Alexandria database"}, "ground_state": {"method": "r²SCAN", "program": "dft", "energy_above_hull_meV_per_atom": 69, "band_gap_eV": 0.0, "magnetic_order": "none"}, "run_times": {"this_property": ["HSE06 single point with band energies (8 atoms, 108 k-points, bands at 8 k-points): 92 s on 16 vCPUs (AMD EPYC)."]}}